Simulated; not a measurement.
{"formula": "K3Tl3MnBr8", "space_group": "R-3m", "property": "magnetic ground state among collinear orders", "method": {"name": "r²SCAN+U+rVV10 (U = 1.7 eV on Mn)", "program": "dft", "known_error": "On oxides and halides with a U in our tests, it told rightly whether a magnet has a net moment or is an antiferromagnet in 158 of 184, missed measured ordered moments by 0.3 μB on average, and gave an order to 10 of 11 that really have none. Its competing phases and elements may have used any of our builds. Put on one zero, their energies agreed within 0.13 meV per atom in nine of ten, but about one magnetic run in fifty ended in another state."}, "notes": ["The moments are spins alone, and a site's is that within a sphere whose radius is about 0.4 of its atom's shortest bond.", "The values with spin–orbit coupling rest on a further run, with no atom moved and the spins started along c. All the others leave it out.", "In our tests on five chlorides and bromides, the gap in r²SCAN with a U was up to 1.5 eV too narrow.", "With spin–orbit coupling a gap in r²SCAN+U+rVV10 is usually too narrow, so it needn't be nearer the real one than the gap without."], "caution": "Some of these results are doubtful; see the notes after them.", "structure": {"cell": {"a": 9.133, "c": 22.776}, "sites": [["K", "9d", 0.5, 0, 0.5], ["Tl", "9e", 0.5, 0, 0], ["Mn", "3b", 0, 0, 0.5], ["Br", "6c", 0, 0, 0.2473], ["Br", "18h", 0.1416, 0.8584, 0.5693]], "relaxed_in": "r²SCAN+U+rVV10 (U = 1.7 eV on Mn)", "starting_structure": "a calculated one from the Alexandria database"}, "values": {"magnetic_order": "ferromagnetic", "kind_of_order_is_decided_in_this_method": false, "net_moment_μB_per_formula_unit": 5.0, "magnetisation_T": 0.11, "site_moments_μB": {"Mn": 4.6}, "with_spin_orbit": {"sizes_of_spin_moments_μB": {"Mn": 4.6}, "net_spin_moment_μB_per_formula_unit": 5.0}, "without_it_on_the_same_k_points": {"sizes_of_spin_moments_μB": {"Mn": 4.6}, "net_spin_moment_μB_per_formula_unit": 5.0}, "list_of_orders": [{"order": "spins opposed in none of the Mn–Mn pairs at 9.13 Å and all at 9.24 Å", "energy_meV_per_magnetic_atom": -0.2}, {"order": "spins opposed in 2/3 of the Mn–Mn pairs at 9.13 Å and 2/3 at 9.24 Å", "energy_meV_per_magnetic_atom": -0.2}, {"order": "spins opposed in 2/3 of the Mn–Mn pairs at 9.13 Å and 1/3 at 9.24 Å", "energy_meV_per_magnetic_atom": -0.2}, {"order": "parallel spins", "energy_meV_per_magnetic_atom": 0}]}, "ground_state": {"method": "r²SCAN+U+rVV10", "program": "dft", "energy_above_hull_meV_per_atom": 41}, "notes_on_the_results": {"notes": ["By their coarse meshes of k-points, the list's energies can be several meV off.", "The magnetic order is undecided, since the lowest states are too close to rank with confidence. One of them has opposed spins and no net moment, and the values are for another. The spins lie 9.1 Å or more apart and hardly couple, so they would be paramagnetic at all but the lowest temperatures.", "No state is clearly lower than this one, of those found from four collinear starts. The list's distances and energies, per Mn, are from rougher runs with fewer k-points, on the structure relaxed from parallel spins. With the full k-points, and relaxed only where that promised a gain, the best other state lies 0.2 meV per Mn lower. That is so slight that parallel spins are shown by convention."]}}